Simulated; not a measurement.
{"material": "amorphous Mg₂Pr₂O₅ on GaN", "family": "amorphous insulators on GaN and silicon carbide", "design": {"channel": "GaN", "host": "Pr", "guest": "Mg", "share": 0.5, "nitrogen": 0}, "what": "one cell of amorphous Mg₂Pr₂O₅", "formula": "Mg24Pr24O60", "method": "Quenched from the melt with the learned potential PET-MAD, which also gave the vibrations, and relaxed with its cell in r²SCAN (our DFT code). The gap with vibrations is from one snapshot, so its difference from the gap at rest is noisy. A gap is at Γ. It passes over one filled level for every 20 anions, and up to as many empty ones that are spread over fewer than ten atoms. The optical permittivity is from r²SCAN in VASP.", "check_against_measurements": {"summary": "Barriers for holes were compared with 18 photoemission values from three groups, mostly of simple oxides on GaN. A change of insulator within one group's values was 0.63 eV off, against 1.03 eV for predicting no change, but among the metal oxides alone it was hardly better than predicting no change. Barriers for electrons failed the same check (1.6 eV off, no better than no change), and oxynitrides, the interface's own dipole and the other properties are unchecked.", "properties": {"barrier for holes": {"bar": "missed, with an error in a change of 0.63 eV, where 0.5 was allowed and predicting no change gives 1.03", "least_change_taken_as_resolved": "0.65 eV"}}, "failed": {"barrier for electrons": "an error in a change of 1.63 eV, against a bar of 0.50 and 1.60 for predicting no change"}}, "known_limit": "Against 12 measured cases on GaN and SiC, ten of this method's conduction edges were within about 0.8 eV, as often high as low. MgO's was about 3 eV too low, and that of an oxide of Al and Ti 1.5 eV too high. So a change in the barrier for electrons between insulators was no better than predicting none. Where our DFT code holds a lanthanide's 4f shell in the core, it uses pslibrary's PAW files with an added f projector. That projector was set by agreement with VASP, so a repeat in VASP isn't wholly independent.", "caveats": ["The learned potential treated Pr as La. DFT has Pr with its 4f shell in the core, so the edges leave out any 4f levels.", "By our own rule, a cell is partly crystallised if its cations' strongest Bragg peak is over half a perfect crystal's. Glassy ones have 0.15 to 0.4 of it, and some lie between.", "The hybrid's gaps of these glasses can miss those of real films by about 2 eV either way. Silica's is 9.9 eV against a measured 8.9 (Afanas'ev and Stesmans, 2000), and MgO's barriers on GaN are 2.3 eV for holes and 0.1 for electrons, against a measured 1.2 and 2.8 (Supardan and colleagues, 2019)."], "quench_ps": 13.8, "partly_crystallised": false, "density_g_cm3": 4.999, "optical_permittivity_zz": 3.631, "gap_ev": {"r2scan": 3.365, "hse06": 4.287, "dielectric_dependent_pbe0": 5.233, "dielectric_dependent_pbe0_with_vibrations": 5.018}, "cations": {"Mg": {"anions_around": 4.375, "median_bond_angstrom": 1.988}, "Pr": {"anions_around": 6.25, "median_bond_angstrom": 2.459}}, "largest_force_left_ev_angstrom": 0.022, "structure_from_learned_potential": {"lattice_angstrom": [[11.856, 0.0, 0.0], [0.0, 11.856, 0.0], [0.0, 0.0, 11.856]], "sites_fractional": [["O", 0.4844, 0.8349, 0.2995], ["O", 0.9916, 0.1498, 0.5115], ["Mg", 0.0539, 0.9977, 0.9651], ["O", 0.428, 0.2442, 0.8926], ["O", 0.273, 0.6989, 0.2834], ["Pr", 0.2953, 0.8706, 0.4037], ["O", 0.194, 0.3205, 0.8033], ["Pr", 0.2885, 0.9227, 0.8402], ["O", 0.0486, 0.8841, 0.832], ["Mg", 0.7371, 0.037, 0.6186], ["O", 0.8766, 0.4543, 0.6485], ["Pr", 0.4223, 0.1931, 0.3113], ["O", 0.707, 0.4576, 0.4841], ["Pr", 0.8891, 0.8001, 0.9164], ["O", 0.2604, 0.08, 0.396], ["Pr", 0.0985, 0.4558, 0.6875], ["O", 0.544, 0.0522, 0.2323], ["Pr", 0.6669, 0.4102, 0.2882], ["Pr", 0.143, 0.2475, 0.4298], ["O", 0.7774, 0.1974, 0.5983], ["O", 0.9589, 0.2426, 0.7491], ["O", 0.5986, 0.5754, 0.6681], ["Pr", 0.4599, 0.6551, 0.2554], ["Mg", 0.5116, 0.9702, 0.6539], ["Pr", 0.9285, 0.24, 0.1108], ["Mg", 0.7828, 0.0385, 0.0187], ["O", 0.7993, 0.5847, 0.2861], ["Pr", 0.2868, 0.1467, 0.0143], ["Pr", 0.3539, 0.6081, 0.9442], ["O", 0.2608, 0.4999, 0.5859], ["Mg", 0.4832, 0.3486, 0.0245], ["Mg", 0.2749, 0.1842, 0.7456], ["Pr", 0.7501, 0.2323, 0.8002], ["Mg", 0.7128, 0.4541, 0.6498], ["Mg", 0.5598, 0.4603, 0.7937], ["O", 0.012, 0.5945, 0.8217], ["O", 0.0373, 0.5136, 0.2956], ["O", 0.0384, 0.3833, 0.5162], ["O", 0.3975, 0.4904, 0.7717], ["Mg", 0.0676, 0.2293, 0.8711], ["O", 0.0067, 0.4303, 0.068], ["O", 0.3819, 0.0545, 0.726], ["Pr", 0.7113, 0.5476, 0.0034], ["Mg", 0.5223, 0.104, 0.8609], ["O", 0.2671, 0.3881, 0.3481], ["O", 0.1096, 0.2327, 0.0313], ["O", 0.1851, 0.9514, 0.6152], ["Mg", 0.6747, 0.7239, 0.6954], ["Mg", 0.3107, 0.0622, 0.562], ["O", 0.734, 0.8815, 0.0315], ["Mg", 0.8603, 0.5476, 0.7815], ["O", 0.697, 0.9798, 0.4678], ["O", 0.5355, 0.4907, 0.9594], ["Mg", 0.9144, 0.514, 0.1806], ["O", 0.2649, 0.1959, 0.1953], ["O", 0.4454, 0.9869, 0.4988], ["O", 0.7687, 0.6786, 0.8264], ["O", 0.206, 0.9668, 0.0307], ["Pr", 0.1155, 0.7631, 0.6703], ["Mg", 0.5587, 0.9603, 0.3807], ["O", 0.8768, 0.8843, 0.3362], ["Pr", 0.1827, 0.7861, 0.1227], ["O", 0.9815, 0.8816, 0.0826], ["O", 0.2595, 0.7351, 0.5329], ["Pr", 0.8412, 0.1002, 0.3769], ["O", 0.4813, 0.5922, 0.4408], ["Mg", 0.6312, 0.6031, 0.5021], ["Mg", 0.3311, 0.3732, 0.8622], ["O", 0.5308, 0.8097, 0.6871], ["Pr", 0.413, 0.3805, 0.5686], ["Pr", 0.8986, 0.542, 0.4602], ["O", 0.0171, 0.1152, 0.258], ["O", 0.1645, 0.0935, 0.8373], ["Mg", 0.6335, 0.1609, 0.1371], ["O", 0.4367, 0.9971, 0.9573], ["Mg", 0.6657, 0.2859, 0.5139], ["Mg", 0.9923, 0.9455, 0.2351], ["O", 0.7525, 0.7074, 0.5378], ["Mg", 0.032, 0.5661, 0.9813], ["O", 0.3817, 0.7591, 0.0638], ["Mg", 0.9206, 0.2856, 0.5922], ["O", 0.2816, 0.2272, 0.5852], ["O", 0.8684, 0.9337, 0.6273], ["O", 0.1491, 0.908, 0.2716], ["O", 0.7884, 0.1111, 0.1692], ["Pr", 0.1829, 0.4062, 0.1492], ["O", 0.7834, 0.4057, 0.1276], ["O", 0.181, 0.6021, 0.038], ["Pr", 0.1913, 0.5674, 0.4155], ["O", 0.3282, 0.4113, 0.0227], ["O", 0.9197, 0.1046, 0.9494], ["O", 0.7617, 0.2708, 0.3645], ["O", 0.5953, 0.3376, 0.6733], ["Pr", 0.4073, 0.663, 0.6423], ["O", 0.5376, 0.293, 0.1669], ["O", 0.7348, 0.4379, 0.8313], ["Mg", 0.1766, 0.0683, 0.2519], ["O", 0.6575, 0.1435, 0.9682], ["O", 0.5255, 0.3019, 0.429], ["Mg", 0.8092, 0.8535, 0.491], ["O", 0.046, 0.6272, 0.555], ["O", 0.6285, 0.0646, 0.7358], ["O", 0.2786, 0.7271, 0.7904], ["Pr", 0.0195, 0.0448, 0.6783], ["O", 0.6203, 0.6866, 0.1364], ["Pr", 0.7966, 0.7623, 0.1984], ["Pr", 0.5316, 0.8919, 0.0909], ["O", 0.8959, 0.6451, 0.0574]]}, "structure_after_r2scan": {"lattice_angstrom": [[11.844, 0.12, -0.045], [0.12, 11.793, 0.461], [-0.045, 0.461, 11.731]], "sites_fractional": [["O", 0.4908, 0.8229, 0.3135], ["O", 0.0063, 0.1575, 0.4991], ["Mg", 0.0495, 0.9901, 0.961], ["O", 0.4123, 0.2333, 0.8866], ["O", 0.2741, 0.7107, 0.2933], ["Pr", 0.3005, 0.8755, 0.4013], ["O", 0.195, 0.3246, 0.789], ["Pr", 0.2884, 0.9174, 0.8358], ["O", 0.0395, 0.8839, 0.8328], ["Mg", 0.7503, 0.026, 0.626], ["O", 0.8713, 0.4692, 0.6513], ["Pr", 0.4313, 0.1734, 0.3256], ["O", 0.6983, 0.456, 0.4878], ["Pr", 0.8731, 0.8086, 0.9114], ["O", 0.2551, 0.0965, 0.4105], ["Pr", 0.074, 0.4522, 0.6803], ["O", 0.5435, 0.0404, 0.2321], ["Pr", 0.6698, 0.3982, 0.2913], ["Pr", 0.1671, 0.2844, 0.46], ["O", 0.7863, 0.1865, 0.6111], ["O", 0.975, 0.2535, 0.7288], ["O", 0.5988, 0.5743, 0.668], ["Pr", 0.4539, 0.6506, 0.2605], ["Mg", 0.5215, 0.9708, 0.6505], ["Pr", 0.9254, 0.2456, 0.0969], ["Mg", 0.7824, 0.0398, 0.0291], ["O", 0.7768, 0.5713, 0.2808], ["Pr", 0.288, 0.1217, 0.019], ["Pr", 0.354, 0.6081, 0.9499], ["O", 0.2346, 0.4585, 0.5593], ["Mg", 0.4825, 0.3416, 0.0229], ["Mg", 0.2974, 0.1881, 0.7522], ["Pr", 0.7606, 0.2255, 0.804], ["Mg", 0.7125, 0.4514, 0.6543], ["Mg", 0.5626, 0.4575, 0.7983], ["O", 0.0134, 0.5877, 0.8204], ["O", 0.9997, 0.6212, 0.2874], ["O", 0.0118, 0.4037, 0.4879], ["O", 0.3997, 0.4917, 0.7581], ["Mg", 0.0788, 0.2286, 0.8587], ["O", 0.0097, 0.431, 0.0941], ["O", 0.3961, 0.0483, 0.7268], ["Pr", 0.7053, 0.5549, 0.0092], ["Mg", 0.5231, 0.0953, 0.8564], ["O", 0.236, 0.4142, 0.3217], ["O", 0.1106, 0.2279, 0.0218], ["O", 0.1942, 0.9507, 0.6314], ["Mg", 0.6702, 0.7206, 0.6882], ["Mg", 0.3168, 0.0622, 0.5686], ["O", 0.7369, 0.8821, 0.0397], ["Mg", 0.8563, 0.5486, 0.7886], ["O", 0.7048, 0.9808, 0.4739], ["O", 0.5334, 0.4904, 0.9579], ["Mg", 0.9103, 0.5182, 0.1873], ["O", 0.2783, 0.1919, 0.1937], ["O", 0.4513, 0.9964, 0.4878], ["O", 0.7624, 0.6803, 0.8262], ["O", 0.2033, 0.9466, 0.0165], ["Pr", 0.1069, 0.762, 0.678], ["Mg", 0.5711, 0.9462, 0.3849], ["O", 0.8828, 0.8848, 0.3352], ["Pr", 0.1764, 0.7775, 0.1297], ["O", 0.9786, 0.8766, 0.0874], ["O", 0.2491, 0.7351, 0.5335], ["Pr", 0.8539, 0.0988, 0.3747], ["O", 0.4663, 0.5793, 0.4556], ["Mg", 0.6223, 0.6024, 0.4988], ["Mg", 0.3253, 0.3772, 0.853], ["O", 0.5276, 0.8072, 0.6796], ["Pr", 0.426, 0.3936, 0.5668], ["Pr", 0.8811, 0.5623, 0.4609], ["O", 0.0088, 0.1198, 0.2426], ["O", 0.172, 0.0929, 0.8304], ["Mg", 0.6291, 0.1571, 0.1372], ["O", 0.4363, 0.9878, 0.9607], ["Mg", 0.6665, 0.2778, 0.5263], ["Mg", 0.9994, 0.9489, 0.2311], ["O", 0.7435, 0.7099, 0.5273], ["Mg", 0.0326, 0.5667, 0.9861], ["O", 0.38, 0.7479, 0.0732], ["Mg", 0.9143, 0.2835, 0.5625], ["O", 0.3127, 0.2288, 0.5886], ["O", 0.8876, 0.9242, 0.6254], ["O", 0.1601, 0.9262, 0.2674], ["O", 0.7858, 0.1166, 0.1737], ["Pr", 0.1933, 0.3841, 0.1364], ["O", 0.7856, 0.404, 0.1272], ["O", 0.1815, 0.6003, 0.0425], ["Pr", 0.1657, 0.5877, 0.4118], ["O", 0.3317, 0.4118, 0.0098], ["O", 0.9106, 0.106, 0.9386], ["O", 0.7782, 0.2719, 0.3886], ["O", 0.6013, 0.3295, 0.6847], ["Pr", 0.404, 0.6678, 0.6436], ["O", 0.5381, 0.2889, 0.1725], ["O", 0.7393, 0.4299, 0.8407], ["Mg", 0.1675, 0.0913, 0.2742], ["O", 0.652, 0.1438, 0.9676], ["O", 0.5279, 0.2961, 0.4314], ["Mg", 0.8196, 0.8527, 0.4917], ["O", 0.035, 0.6376, 0.5592], ["O", 0.64, 0.045, 0.7428], ["O", 0.2779, 0.723, 0.7909], ["Pr", 0.0288, 0.0511, 0.6747], ["O", 0.6148, 0.6853, 0.1326], ["Pr", 0.822, 0.7562, 0.2021], ["Pr", 0.538, 0.8804, 0.0979], ["O", 0.8916, 0.6463, 0.0464]]}, "run_times": ["r²SCAN and HSE06 on the channel's crystal in our DFT code (4 atoms): 11 s on 16 vCPUs (Intel Xeon).", "melt, quench and vibrations of the glass with PET-MAD, 6 runs (108 atoms): 841 to 1,004 s each on 4 vCPUs (Intel Xeon).", "r²SCAN relaxation of the glass in our DFT code, 6 runs (108 atoms): 137 to 1,464 s each on 16 vCPUs (AMD EPYC, Intel Xeon).", "levels of the glass in our DFT code, once with HSE06 and twice with dielectric-dependent PBE0, 6 runs (108 atoms): 282 to 1,010 s each on 16 vCPUs (AMD EPYC, Intel Xeon).", "melt and quench of the insulator on the channel with PET-MAD, 10 runs (285 atoms): 1,352 to 2,229 s each on 16 vCPUs (AMD EPYC).", "r²SCAN relaxation of the stack in our DFT code, 10 runs (375 atoms): 516 to 1,928 s each on 16 vCPUs (AMD EPYC, Intel Xeon)."]}